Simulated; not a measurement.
{"formula": "Ti3SiC2", "space_group": "P6_3/mmc", "property": "shifts of the vibrations at Γ with pressure", "method": {"name": "harmonic modes at Γ, from force constants by perturbation theory in r²SCAN, in cells with 2% less and more volume, with the shape and atoms relaxed", "program": "The DFT code, with our own scripts for the modes and their slopes", "known_error": "In our only test on a metal, Sb, the slope was nearly twice the measured one, while in 14 insulators without moments, half of 62 measured slopes, all under 10 cm⁻¹ per GPa, were met within 0.4."}, "notes": ["A Grüneisen parameter is −d ln ν/d ln V, and a slope is that times the frequency over the bulk modulus, both at zero pressure and 0 K.", "In our tests, two codes' Grüneisen parameters differed by up to 0.15 for lines above 170 cm⁻¹, and mostly by up to 0.4 for those from 90 to 150, and none under 90 was compared. For a line near 90 cm⁻¹ that pressure softens fast, they were −5.9 and −4.4.", "The k-points can move a metal's low modes far: in our tests a denser mesh raised one by half in one metal, and made a large imaginary one real in another."], "caution": "Some of these results are doubtful; see the notes after them.", "structure": {"cell": {"a": 3.067, "c": 17.68}, "sites": [["Ti", "2a", 0, 0, 0], ["Ti", "4f", "1/3", "2/3", 0.1349], ["Si", "2b", 0, 0, 0.25], ["C", "4f", "1/3", "2/3", 0.5725]], "relaxed_in": "r²SCAN", "starting_structure": "a measured one from the Crystallography Open Database"}, "values": {"highest_mode_slope_cm-1_per_GPa": 3.6, "highest_mode_gruneisen_parameter": 1.03, "least_gruneisen_parameter_of_modes_from_50_cm-1": 0.95, "modes": [{"frequency_cm-1": 132, "symmetry": "E2g", "allowed_in": "Raman", "gruneisen_parameter": 1.3, "slope_cm-1_per_GPa": 0.9, "kinetic_energy_and_motion": "Ti 50%, Si 46%"}, {"frequency_cm-1": 192, "symmetry": "E1g", "allowed_in": "Raman", "gruneisen_parameter": 1.75, "slope_cm-1_per_GPa": 1.7, "kinetic_energy_and_motion": "Ti 93%"}, {"frequency_cm-1": 206, "symmetry": "B1g", "allowed_in": "neither Raman nor infrared", "gruneisen_parameter": 0.95, "slope_cm-1_per_GPa": 1.0, "kinetic_energy_and_motion": "Ti 63%, Si 32%"}, {"frequency_cm-1": 227, "symmetry": "E2g", "allowed_in": "Raman", "gruneisen_parameter": 2.13, "slope_cm-1_per_GPa": 2.5, "kinetic_energy_and_motion": "Si 54%, Ti 43%"}, {"frequency_cm-1": 282, "symmetry": "A1g", "allowed_in": "Raman", "gruneisen_parameter": 1.4, "slope_cm-1_per_GPa": 2.0, "kinetic_energy_and_motion": "Ti 94%"}, {"frequency_cm-1": 572, "symmetry": "A2u", "allowed_in": "infrared", "gruneisen_parameter": 1.22, "slope_cm-1_per_GPa": 3.6, "kinetic_energy_and_motion": "C 85%, Ti 15%; stretches Ti–C"}, {"frequency_cm-1": 614, "symmetry": "E1u", "allowed_in": "infrared", "gruneisen_parameter": 1.21, "slope_cm-1_per_GPa": 3.8, "kinetic_energy_and_motion": "C 86%; stretches Ti–C"}, {"frequency_cm-1": 616, "symmetry": "E1g", "allowed_in": "Raman", "gruneisen_parameter": 1.15, "slope_cm-1_per_GPa": 3.7, "kinetic_energy_and_motion": "C 93%; stretches Ti–C"}, {"frequency_cm-1": 618, "symmetry": "E2g", "allowed_in": "Raman", "gruneisen_parameter": 1.13, "slope_cm-1_per_GPa": 3.6, "kinetic_energy_and_motion": "C 93%; stretches Ti–C"}, {"frequency_cm-1": 682, "symmetry": "A1g", "allowed_in": "Raman", "gruneisen_parameter": 1.03, "slope_cm-1_per_GPa": 3.6, "kinetic_energy_and_motion": "C 94%; stretches Ti–C"}], "other_modes_as_cm-1_and_gruneisen_parameter": [[92, 2.1], [138, 2.0], [197, 2.03], [274, 1.42], [276, 1.53], [338, 1.64], [379, 2.29], [408, 1.34], [441, 1.68], [564, 1.26], [615, 1.2], [677, 1.06]], "bulk_modulus_GPa": 193, "percent_change_of_axes_for_1_percent_of_volume": {"a": 0.34, "c": 0.33}}, "measured": ["The measured highest Raman-active phonon that isn't an LO mode is 673 cm⁻¹, at 300 K, by Raman scattering, on a single grain of a polycrystal (Spanier et al., Physical Review B, 2005).", "A measured frequency includes anharmonicity, which a harmonic one leaves out, and a mode that the measurement doesn't see can lie higher.", "Measured: bulk modulus 206 GPa (diamond-anvil cell XRD).", "Measured: bulk modulus 187 GPa (polycrystal).", "Measured: bulk modulus 206 GPa (MAX phase)."], "ground_state": {"method": "r²SCAN", "program": "dft", "energy_above_hull_meV_per_atom": 0, "magnetic_order": "none"}, "notes_on_the_results": {"notes": ["If it's really a metal, free electrons largely hide the infrared lines.", "A separate calculation of its harmonic spectrum, by frozen waves, found no imaginary mode at its own wavevectors."]}, "run_times": {"this_property": ["r²SCAN relaxation in a fixed cell, 5 runs (12 atoms, 768 k-points): from 6 s (2 steps) to 10 s (4 steps) on 16 vCPUs (AMD EPYC), summing to 38 s.", "r²SCAN DFPT Γ-point phonons with their ground state, 3 runs (12 atoms, 768 k-points): 3.2 to 7.3 min each on 16 vCPUs, summing to 14 min.", "Together these used 4.0 vCPU-hours."]}}